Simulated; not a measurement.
{"formula": "La3Ni2Al7", "space_group": "R-3m", "property": "relaxed structure and formation energy", "method": {"name": "r²SCAN", "program": "dft", "known_error": "On alloys and other crystals with few anions or none in our tests, it missed measured formation enthalpies by 0.05 eV per atom and volumes by 1.5% on average. Its competing phases and elements may have used any of our builds. Put on one zero, their energies agreed within 0.13 meV per atom in nine of ten, but about one magnetic run in fifty ended in another state."}, "notes": ["A learned potential took the relaxation's first steps, and DFT finished it. No distortion of lower symmetry was looked for, except any that an order of spins or orbitals brings, so the crystal may be unstable against one.", "The hull is built from a list of measured and predicted phases of these elements, in the same method. Most of those were relaxed by a learned potential and then loosely by DFT, which in a few left the potential's cell as it was.", "In our tests the cohesive energies of 22 transition metals missed by 0.4 eV per atom on average, and a compound carries its elements' errors in proportion.", "The states at the Fermi level are averaged over about 0.1 eV.", "A label such as La1 counts that element's sites, in the structure's order.", "The formation energy is relative to double hcp La, ferromagnetic fcc Ni and fcc Al.", "Our list of phases has no other structure of this formula, so none was compared."], "structure": {"cell": {"a": 5.588, "c": 26.017}, "sites": [["La", "3a", 0, 0, 0], ["La", "6c", 0, 0, 0.1456], ["Ni", "6c", 0, 0, 0.3359], ["Al", "3b", 0, 0, 0.5], ["Al", "18h", 0.1644, 0.8356, 0.2602]], "relaxed_in": "r²SCAN", "before_relaxation": {"source": "a calculated one from the Alexandria database", "space_group": "R-3m", "cell": {"a": 5.608, "c": 26.094}, "sites": [["La", "3a", 0, 0, 0], ["La", "6c", 0, 0, 0.1456], ["Ni", "6c", 0, 0, 0.336], ["Al", "3b", 0, 0, 0.5], ["Al", "18h", 0.164, 0.836, 0.2597]]}}, "values": {"formation_energy_eV_per_atom": -0.571, "energy_above_hull_meV_per_atom": 27, "cohesive_energy_eV_per_atom": 4.42, "band_gap_eV": 0.0, "states_at_fermi_level_per_eV_per_atom": 0.49, "unenhanced_sommerfeld_coefficient_mJ_per_K2_per_mol_of_atoms": 1.16, "density_g_per_cm3": 5.12, "volume_Å3_per_atom": 19.54, "magnetic_order": "none", "dimensions_of_bonding": 3, "is_polar": false, "nearest_neighbours_Å": {"Ni–Al": 2.46, "Al–Al": 2.76, "La–Ni": 3.23, "La–Al": 3.27}, "neighbours": {"La1": "6 Ni at 3.23 Å, 12 Al at 3.38 Å and 2 La at 3.79 Å", "La2": "12 Al (3 at 3.27, 6 at 3.37 and 3 at 3.38 Å) and 4 La (3 at 3.41 and 1 at 3.79 Å)", "Ni": "6 Al (3 at 2.46 and 3 at 2.53 Å), 3 La at 3.23 Å and 3 Ni at 3.23 Å", "Al1": "6 Al at 2.93 Å and 6 La at 3.27 Å [icosahedron]", "Al2": "2 Ni at 2.46 and 2.53 Å, 5 Al (2 at 2.76, 2 at 2.83 and 1 at 2.93 Å) and 5 La (2 at 3.37 and 3 at 3.38 Å)"}, "lowest_mixture_of_other_formulas": [{"formula": "LaAl2", "space_group": "Fd-3m", "share_of_atoms": 0.5, "formation_energy_eV_per_atom": -0.541, "structure_is_from": "the Materials Project"}, {"formula": "LaNi2Al3", "space_group": "Cmcm", "share_of_atoms": 0.5, "formation_energy_eV_per_atom": -0.654, "structure_is_from": "the Materials Project"}], "energy_above_that_mixture_meV_per_atom": 27}, "notes_on_the_results": {"notes": ["The relaxed crystal is itself among the listed phases, one from Alexandria.", "No lower state came from starting with parallel or opposed spins."]}, "run_times": {"relaxation_and_ground_state": ["The learned potential PET-OMat, first guess at the structure, which DFT may not use (12 atoms): 7 s on 4 vCPUs (AMD EPYC).", "r²SCAN single point, 8 runs (12 atoms): from 8 s (196 k-points, light settings) to 25 s (196 k-points, spin-polarised, light settings) on 4 vCPUs, summing to 2.0 min.", "r²SCAN single point, 3 runs (24 atoms, spin-polarised, light settings): from 11 s (98 k-points) to 20 s (100 k-points) on 16 vCPUs (AMD EPYC), summing to 47 s.", "r²SCAN relaxation, 2 runs (12 atoms, 4 steps): 7 s (196 k-points) and 12 s (392 k-points) on 16 vCPUs (AMD EPYC).", "r²SCAN single point with band energies (12 atoms, 196 k-points, bands at 98 k-points): 9 s on 16 vCPUs (AMD EPYC).", "Together these used 28 vCPU-minutes."]}}